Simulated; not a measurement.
{"material": "amorphous SiO₂/largely crystalline HfO₂ with an oxide layer of Te", "family": "dipole layers between amorphous silica and largely crystalline hafnia", "design": {"dopant": "Te", "codopant": null, "share": 50}, "added_cations_1e14_per_cm2": {"Te": 7.26}, "method": "Learned potentials made this structure. NEP89 quenched the two films, and PET-MAD relaxed them, and then, with every mass set to 25 u, melted the middle of the stack at 5000 K, held it at 3200 K for 4.5 ps, cooled it to 1400 K in 9 ps and then to 100 K, and relaxed it. r²SCAN at 500 eV (PAW, Γ point, dipole correction) then relaxed it for up to 12 steps, towards 0.12 eV/Å. Atoms tagged 0 stayed where the potentials put them, and those tagged 2 moved as one body. The undoped stacks' and crystalline oxides' values were calculated beforehand in the DFT code, with the same PAW files. A threshold shift is the vacuum step of a blank, which is the same stack with a layer of HfO₂, less this stack's.", "check_against_measurements": "This method missed its check: for six elements, differences between mean shifts were 0.32 V off, where 0.25 was allowed and predicting no change gives 0.44. That supports a large change's direction, and not its size. The other quantities are unchecked. No measured shift was compared for Te.", "limits": "There is no silicon channel, gate metal or fixed charge, and the layer was put at the interface by hand. The potentials have no explicit long-range electrostatics. PET-MAD's energies favour large dipoles more than r²SCAN's do, so it probably exaggerates differences between layers. The slab's free faces can set its gap. The melt's height is fixed by an assumed volume for each oxide, which the added thickness mostly repeats.", "note": "This is one small glass. Its step scatters from glass to glass by 0.6 to 1.2 V, depending on the layer, so only the mean of many is a prediction. A state's shares are as the DFT code divides it among the atoms, and another division would give other shares.", "zero_of_the_shifts": "The blank only adds HfO₂ to HfO₂, which should shift nothing, yet its vacuum step lies 0.26 ± 0.05 V from that of the stack with no layer, for an unknown cause. So the zero of these shifts is unsure by about that much, and those from the blank were mostly more negative than the measured ones.", "threshold_shift_of_all_cells_V": {"mean": -0.907, "standard_error": 0.072, "cells": 128, "mean_from_the_stack_with_no_layer": -0.642}, "r2SCAN": {"vacuum_step_hafnia_less_silica_eV": -1.812, "slab_gap_eV": 3.352, "highest_filled_state_shares": {"Si": 0.03, "O": 0.73, "Hf": 0.01, "Te": 0.23}, "lowest_empty_state_shares": {"Si": 0.01, "O": 0.44, "Hf": 0.09, "Te": 0.46}, "threshold_shift_V": 0.304, "largest_force_left_eV_per_angstrom": 0.112, "dopants": {"Te": {"effective_coordination_number": 3.38, "oxygen_bond_angstrom": 1.935, "share_of_its_oxygens_on_Si": 0.46, "share_of_its_oxygens_on_Hf": 0.46}}, "Si_O_Si_bridges": 40, "oxygens_on_one_Si": 16, "O_O_bonds": 0}, "structure_from_the_learned_potentials": {"cell_angstrom": [10.5, 10.5, 30.0], "elements": "Si O O O O O O Si O Si O O Si O Si Si O O O O O O O Si O Si Si Si O Si O O Si O Si O O O Si Si O O O O O O Si Si O O O O O O Si Si O O O O O Si Si O O O O Si O Si O Si O Hf Hf O Hf Hf Hf O O Hf Hf O O Hf Hf O Hf O O O O O O O Hf O Hf Hf O O O Hf O O O O O O Hf O O Hf O O O Hf O O O Hf O O O Hf O Hf O O O O O O O Hf Hf O Hf Hf O O O O O Te O O Te O O Te O O O O Te O O O O Te Te Te O O Te O", "tags": "000101010101000101100110101010011100000101101001111000110010110010111110122221212221221211212122211112212211221111111222222112211121212112212111111111111111111111111111", "positions_angstrom": [[4.192, 7.309, 6.269], [10.113, 2.678, 6.945], [5.676, 0.878, 5.147], [1.704, 1.75, 10.949], [7.445, 2.252, 6.653], [2.427, 8.414, 9.884], [2.158, 2.069, 6.424], [3.591, 8.945, 10.884], [2.629, 6.923, 6.042], [0.319, 10.284, 18.435], [1.363, 6.406, 8.37], [2.544, 5.842, 10.624], [7.486, 5.762, 8.604], [6.693, 7.176, 8.49], [5.198, 10.013, 5.966], [8.695, 0.251, 9.793], [8.448, 8.192, 6.403], [7.566, 5.495, 10.228], [9.08, 5.97, 12.273], [10.499, 6.681, 6.002], [5.989, 3.708, 5.279], [3.682, 3.376, 10.093], [0.339, 7.156, 10.771], [3.377, 1.341, 7.219], [9.704, 8.478, 12.783], [1.363, 6.176, 6.742], [2.44, 9.504, 13.392], [5.959, 2.256, 6.03], [5.3, 1.792, 12.72], [1.162, 3.162, 7.105], [6.44, 9.789, 6.988], [7.963, 3.117, 13.343], [1.656, 6.954, 9.867], [10.208, 0.151, 10.409], [8.837, 1.728, 7.25], [5.156, 6.067, 5.91], [8.263, 9.516, 8.806], [6.666, 4.734, 7.65], [5.213, 7.354, 9.107], [9.361, 2.5, 13.77], [4.788, 8.552, 5.363], [5.815, 9.658, 12.849], [4.888, 5.829, 9.736], [4.737, 2.256, 7.13], [7.709, 0.155, 11.076], [1.644, 3.34, 8.661], [6.424, 5.077, 6.056], [4.725, 0.316, 12.583], [2.361, 4.388, 19.309], [10.375, 3.66, 14.417], [9.722, 9.325, 19.136], [8.926, 6.031, 7.92], [8.643, 1.626, 8.858], [3.774, 10.405, 6.636], [0.565, 0.82, 11.614], [7.665, 6.331, 11.635], [4.245, 7.67, 7.867], [7.83, 5.786, 5.555], [4.992, 8.376, 10.307], [1.404, 4.589, 6.419], [0.841, 6.437, 13.402], [10.277, 7.066, 12.292], [8.938, 6.659, 6.41], [8.978, 0.225, 6.638], [1.876, 9.974, 18.761], [2.813, 1.052, 8.717], [1.256, 10.195, 12.55], [2.465, 2.366, 9.671], [10.093, 1.663, 12.603], [3.87, 4.916, 10.657], [7.424, 7.934, 11.484], [8.029, 9.513, 7.195], [6.719, 2.056, 17.088], [9.571, 1.511, 24.426], [4.323, 9.344, 23.325], [0.824, 7.905, 24.849], [6.072, 1.509, 24.427], [2.683, 6.048, 20.425], [9.571, 6.76, 24.425], [9.03, 1.355, 14.926], [2.573, 8.228, 23.033], [7.821, 9.347, 23.328], [2.572, 6.757, 24.422], [4.197, 3.371, 17.174], [0.818, 5.464, 24.792], [0.822, 4.093, 23.323], [9.476, 5.808, 20.789], [7.817, 5.467, 24.798], [6.346, 1.334, 20.944], [4.259, 1.495, 21.023], [7.823, 2.659, 24.852], [2.137, 1.958, 20.013], [6.072, 2.98, 23.037], [0.775, 4.103, 11.751], [7.823, 7.908, 24.853], [4.321, 7.905, 24.851], [7.82, 4.097, 23.326], [4.267, 4.682, 12.22], [5.774, 10.325, 17.5], [6.217, 5.1, 20.483], [7.618, 10.155, 16.701], [2.572, 2.977, 23.031], [4.32, 2.656, 24.851], [4.814, 6.82, 17.811], [7.817, 0.218, 24.801], [9.56, 0.258, 22.841], [5.822, 5.113, 18.339], [0.821, 6.651, 20.681], [0.824, 2.656, 24.85], [2.567, 0.253, 22.84], [2.717, 0.051, 20.635], [8.252, 4.23, 16.561], [5.981, 3.034, 19.903], [6.195, 3.905, 16.575], [3.37, 6.653, 16.143], [5.985, 6.138, 15.972], [10.472, 0.045, 16.87], [0.822, 9.344, 23.324], [9.57, 8.232, 23.037], [6.067, 0.256, 22.841], [0.818, 0.214, 24.794], [4.322, 4.094, 23.324], [2.568, 5.503, 22.839], [4.233, 4.444, 21.101], [4.852, 0.787, 15.854], [6.072, 6.757, 24.425], [6.066, 5.506, 22.839], [6.174, 8.438, 20.34], [5.671, 3.793, 14.587], [7.758, 9.41, 21.255], [4.322, 0.214, 24.796], [0.879, 9.901, 21.27], [6.073, 8.23, 23.037], [4.325, 9.289, 21.118], [9.559, 5.507, 22.84], [0.655, 3.16, 19.489], [9.428, 0.019, 20.766], [9.571, 2.981, 23.037], [2.572, 1.508, 24.424], [3.928, 2.954, 19.661], [4.321, 5.463, 24.795], [0.334, 4.093, 21.162], [7.591, 6.779, 20.402], [4.927, 6.765, 20.234], [6.068, 8.31, 18.318], [3.438, 1.694, 16.604], [2.058, 8.843, 14.815], [3.526, 0.172, 13.688], [8.722, 1.186, 16.796], [0.408, 3.305, 17.349], [10.356, 1.222, 19.242], [7.832, 9.417, 12.708], [7.94, 4.396, 21.242], [3.155, 8.407, 12.39], [4.082, 1.097, 18.324], [9.684, 4.922, 18.898], [5.737, 6.988, 14.259], [3.965, 0.015, 11.146], [6.594, 5.844, 12.83], [6.216, 0.001, 19.47], [2.985, 7.031, 18.684], [2.388, 8.181, 16.628], [6.068, 3.55, 12.738], [1.383, 4.559, 13.361], [7.267, 8.007, 14.379], [8.264, 1.61, 20.873], [9.939, 4.864, 16.985], [4.126, 8.936, 16.958]]}, "structure_after_r2SCAN": {"cell_angstrom": [10.5, 10.5, 30.0], "elements": "Si O O O O O O Si O Si O O Si O Si Si O O O O O O O Si O Si Si Si O Si O O Si O Si O O O Si Si O O O O O O Si Si O O O O O O Si Si O O O O O Si Si O O O O Si O Si O Si O Hf Hf O Hf Hf Hf O O Hf Hf O O Hf Hf O Hf O O O O O O O Hf O Hf Hf O O O Hf O O O O O O Hf O O Hf O O O Hf O O O Hf O O O Hf O Hf O O O O O O O Hf Hf O Hf Hf O O O O O Te O O Te O O Te O O O O Te O O O O Te Te Te O O Te O", "tags": "000101010101000101100110101010011100000101101001111000110010110010111110122221212221221211212122211112212211221111111222222112211121212112212111111111111111111111111111", "positions_angstrom": [[4.192, 7.309, 6.269], [10.113, 2.678, 6.945], [5.676, 0.878, 5.147], [1.778, 1.77, 10.938], [7.445, 2.252, 6.653], [2.397, 8.56, 9.734], [2.158, 2.069, 6.424], [3.569, 9.052, 10.742], [2.629, 6.923, 6.042], [0.594, 10.582, 17.63], [1.363, 6.406, 8.37], [2.581, 6.042, 10.577], [7.486, 5.762, 8.604], [6.693, 7.176, 8.49], [5.198, 10.013, 5.966], [8.715, 0.251, 9.774], [8.448, 8.192, 6.403], [7.624, 5.488, 10.205], [9.154, 6.042, 12.229], [10.499, 6.681, 6.002], [5.989, 3.708, 5.279], [3.678, 3.451, 10.073], [0.335, 7.319, 10.709], [3.377, 1.341, 7.219], [9.689, 8.535, 12.802], [1.363, 6.176, 6.742], [2.422, 9.658, 13.269], [5.959, 2.256, 6.03], [5.549, 1.74, 12.489], [1.162, 3.162, 7.105], [6.44, 9.789, 6.988], [8.003, 3.409, 12.614], [1.645, 7.093, 9.8], [10.254, 0.166, 10.32], [8.837, 1.728, 7.25], [5.156, 6.067, 5.91], [8.263, 9.516, 8.806], [6.666, 4.734, 7.65], [5.213, 7.354, 9.107], [9.278, 2.799, 13.353], [4.788, 8.552, 5.363], [5.758, 9.629, 12.737], [4.922, 5.828, 9.73], [4.737, 2.256, 7.13], [7.764, 0.173, 11.076], [1.644, 3.34, 8.661], [6.424, 5.077, 6.056], [4.766, 0.359, 12.407], [2.784, 4.615, 18.667], [10.244, 3.957, 14.077], [10.078, 9.551, 18.346], [8.926, 6.031, 7.92], [8.643, 1.626, 8.858], [3.774, 10.405, 6.636], [0.566, 0.892, 11.518], [7.738, 6.366, 11.572], [4.245, 7.67, 7.867], [7.83, 5.786, 5.555], [4.964, 8.375, 10.29], [1.404, 4.589, 6.419], [0.953, 6.532, 13.265], [10.314, 7.178, 12.239], [8.938, 6.659, 6.41], [8.978, 0.225, 6.638], [2.177, 10.236, 17.83], [2.813, 1.052, 8.717], [1.141, 10.3, 12.551], [2.499, 2.392, 9.653], [10.109, 1.867, 12.363], [3.815, 5.006, 10.619], [7.475, 7.964, 11.429], [8.029, 9.513, 7.195], [6.844, 2.005, 16.642], [10.004, 1.572, 23.739], [4.756, 9.405, 22.638], [1.258, 7.966, 24.163], [6.505, 1.57, 23.74], [2.979, 6.14, 19.965], [10.004, 6.821, 23.738], [8.712, 1.807, 14.517], [3.006, 8.289, 22.346], [8.254, 9.408, 22.642], [3.006, 6.818, 23.735], [4.338, 3.114, 16.752], [1.252, 5.526, 24.105], [1.255, 4.155, 22.637], [9.843, 5.896, 20.117], [8.25, 5.528, 24.112], [6.707, 1.374, 20.269], [4.624, 1.657, 20.4], [8.256, 2.72, 24.166], [2.593, 2.107, 19.112], [6.506, 3.041, 22.35], [0.977, 4.221, 11.577], [8.256, 7.97, 24.166], [4.755, 7.966, 24.164], [8.254, 4.158, 22.64], [4.129, 4.794, 12.208], [6.087, 10.19, 16.927], [6.596, 5.152, 19.917], [7.916, 10.231, 16.097], [3.005, 3.038, 22.345], [4.753, 2.717, 24.164], [4.979, 6.844, 17.399], [8.25, 0.279, 24.114], [9.993, 0.319, 22.155], [5.772, 4.992, 17.886], [1.144, 6.792, 20.167], [1.258, 2.717, 24.163], [3.001, 0.314, 22.153], [3.197, 0.217, 19.878], [8.315, 4.261, 16.247], [6.422, 3.102, 19.31], [6.288, 3.848, 16.147], [3.378, 6.538, 15.925], [5.966, 6.054, 15.583], [10.657, 0.433, 16.118], [1.256, 9.405, 22.638], [10.004, 8.293, 22.35], [6.5, 0.318, 22.154], [1.252, 0.276, 24.107], [4.755, 4.156, 22.637], [3.002, 5.564, 22.153], [4.632, 4.515, 20.508], [5.044, 0.646, 15.402], [6.506, 6.818, 23.739], [6.499, 5.567, 22.152], [6.614, 8.484, 19.719], [5.812, 3.702, 14.221], [8.265, 9.39, 20.583], [4.756, 0.275, 24.11], [1.345, 10.031, 20.521], [6.506, 8.291, 22.351], [4.76, 9.425, 20.446], [9.993, 5.568, 22.153], [1.084, 3.366, 18.726], [9.863, 0.118, 20.073], [10.005, 3.042, 22.35], [3.005, 1.569, 23.737], [4.361, 3.152, 18.976], [4.755, 5.524, 24.108], [0.809, 4.184, 20.474], [7.961, 6.807, 19.721], [5.304, 6.837, 19.662], [6.413, 8.242, 17.709], [3.599, 1.366, 16.283], [2.175, 8.978, 14.691], [3.482, 0.388, 13.428], [8.8, 1.37, 16.342], [0.653, 3.49, 16.638], [10.737, 1.434, 18.599], [7.805, 9.438, 12.691], [8.367, 4.455, 20.578], [3.092, 8.568, 12.241], [4.473, 0.824, 17.918], [10.09, 5.078, 18.246], [5.64, 6.992, 13.961], [4.031, 0.1, 10.952], [6.592, 5.846, 12.666], [6.707, -0.032, 18.845], [3.236, 7.368, 18.383], [2.493, 8.13, 16.443], [6.047, 3.571, 12.362], [1.506, 4.678, 13.2], [7.152, 8.006, 14.24], [8.62, 1.631, 20.292], [10.042, 4.955, 16.294], [4.323, 8.804, 16.484]]}, "run_times": ["melt and quench of 2 cells with the learned potential PET-MAD, 64 runs (168 atoms): 2,813 to 6,024 s each on 4 vCPUs (AMD EPYC, Intel Xeon).", "r²SCAN relaxation, 128 runs (168 atoms): 122 to 810 s each on 16 vCPUs (AMD EPYC, Intel Xeon).", "HSE06 single point, 4 runs (168 atoms): 427 to 714 s each on 16 vCPUs (AMD EPYC, Intel Xeon)."]}